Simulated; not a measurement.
{"formula": "SrSn", "space_group": "Cmcm", "property": "surface energy and work function", "of": {"face": "(0 0 1)", "termination": "half a plane of SrSn, with SrSn at 2.27 Å beneath it as cut"}, "method": {"name": "r²SCAN on a slab", "program": "dft", "known_error": "In our r²SCAN tests, work functions were 0.2 eV too low on average and up to 0.7 (37 faces of 16 crystals), and five elements' mean surface energies within 21% of measurement; compounds' are untested."}, "notes": ["The surface stress is rough: in our test on one face of a metal, it went from 0.8 to 1.9 N/m with the mesh and the thickness.", "The cut leaves half of one plane on each side, and a face that ends in a whole plane can have very different values.", "The cut breaks 16.2 Sr–Sn (3.48 to 3.63 Å), 3.2 Sn–Sn (2.96 Å) and 3.2 Sr–Sr (3.97 Å) bonds per nm², for the two new faces together.", "The slab is bare and stoichiometric. A learned potential (PET-OMat) chose its cut and starting positions, from which r²SCAN relaxed it. A reconstruction may have been missed, and no other thickness was tried.", "The values leave out spin–orbit coupling."], "structure": {"cell": {"a": 5.095, "b": 12.083, "c": 4.533}, "sites": [["Sr", "4c", 0, 0.135, 0.25], ["Sn", "4c", 0, 0.4212, 0.25]], "relaxed_in": "r²SCAN", "starting_structure": "a measured one from the Crystallography Open Database", "slab": {"atoms": 24, "thickness_A": 13.6, "surface_cell": {"a": 6.56, "b": 9.74, "gamma": 74.5}}}, "values": {"surface_energy_J_per_m2": 0.68, "work_function_eV": 3.33, "tensile_surface_stress_averaged_over_directions_N_per_m": 0.9, "outer_atoms_move_out_from_slab_middle_A": {"Sr": -0.03, "Sn": 0.01}}, "ground_state": {"method": "r²SCAN", "program": "dft", "energy_above_hull_meV_per_atom": 0, "magnetic_order": "none"}, "notes_on_the_results": {"notes": ["Another cut of this face gives 0.59 J/m²."]}, "run_times": {"this_property": ["The learned potential PET-OMat, first guess at the structure, which DFT may not use (4 atoms): 16 s on 4 vCPUs (AMD EPYC).", "The learned potential PET-OMat, screening and relaxations of candidate slabs, 3 runs (at most 112 atoms): from 21 s (1 face) to 76 s (13 faces) on 16 vCPUs, summing to 2.0 min.", "r²SCAN relaxation in a fixed cell, 4 runs (cell with vacuum): from 17 s (12 atoms, 48 k-points, 5 steps) to 65 s (24 atoms, 24 k-points, 4 steps) on 16 vCPUs (AMD EPYC), summing to 2.0 min.", "r²SCAN single point, 5 runs: from 11 s (12 atoms, 108 k-points, cell with vacuum) to 85 s (24 atoms, 54 k-points, cell with vacuum) on 16 vCPUs (AMD EPYC), summing to 2.4 min.", "r²SCAN single point, 3 runs (4 atoms): from 19 s (1,815 k-points) to 30 s (1,512 k-points) on 4 vCPUs (AMD EPYC), summing to 69 s.", "Together these used 1.8 vCPU-hours.", "These runs were for 4 cuts of its faces together."]}}